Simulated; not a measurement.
{"material": "amorphous Ge₃₅As₃₀Se₃₅", "nominal_atomic_percent": {"As": 30.0, "Ge": 35.0, "Se": 35.0}, "how_its_cells_were_made": "A learned potential (a NEP) cooled 6 melts of about 100 atoms (starting temperature 1200 K) at 0.7 K/ps, under 0.3 GPa, and another, PET-MAD, annealed them. VASP, in r²SCAN+rVV10 without spin, then relaxed each glass's atoms and volume at 0 K. The melts were cooled under a load, which was chosen to bring six trial glasses near their measured densities. So fast a quench leaves more disorder than a real glass has, and the composition may really crystallise or unmix.", "cell": "Number 1 of 6. One cell's values scatter about the glass's.", "atoms_in_the_cell": {"As": 30, "Ge": 35, "Se": 35}, "structure": {"method": "A learned potential's quench, last relaxed in r²SCAN+rVV10 by our DFT code.", "cubic_cell_side_angstrom": 13.933, "positions_angstrom": {"As": [[1.2, 12.98, 10.59], [0.32, 11.21, 9.12], [12.03, 7.2, 9.47], [12.88, 7.99, 11.65], [4.85, 11.47, 3.28], [13.8, 11.25, 5.41], [12.31, 3.85, 11.72], [1.03, 12.55, 7.17], [9.28, 8.45, 11.56], [8.23, 1.18, 2.66], [10.64, 11.58, 7.28], [2.18, 13.76, 13.81], [5.27, 9.21, 4.24], [9.26, 10.71, 3.97], [4.08, 12.3, 13.36], [0.3, 12.46, 12.84], [12.17, 2.15, 1.56], [3.79, 9.88, 6.15], [12.63, 2.98, 3.86], [7.22, 7.22, 12.13], [1.33, 5.28, 9.22], [2.54, 11.01, 2.69], [5.47, 1.81, 11.84], [10.26, 5.24, 12.21], [1.79, 13.4, 2.3], [11.01, 7.76, 13.27], [12.31, 9.8, 6.77], [9.78, 6.51, 10.11], [4.32, 8.29, 0.3], [4.31, 12.28, 5.57]], "Ge": [[8.3, 13.4, 13.41], [13.38, 0.59, 7.17], [6.56, 3.46, 10.35], [12.02, 12.22, 9.22], [9.54, 3.75, 6.96], [3.18, 7.24, 2.28], [8.01, 2.46, 8.57], [11.58, 9.71, 1.01], [0.83, 7.22, 4.06], [2.95, 10.29, 0.3], [3.36, 11.84, 11.01], [0.87, 2.59, 6.7], [0.97, 5.08, 6.82], [1.9, 5.57, 0.9], [2.89, 2.82, 3.27], [10.87, 9.11, 4.9], [7.28, 10.18, 5.27], [8.64, 2.72, 0.79], [12.79, 4.85, 9.56], [13.59, 5.83, 12.58], [6.42, 4.32, 6.16], [8.14, 8.79, 7.07], [11.8, 13.6, 12.44], [3.01, 3.43, 9.3], [10.54, 0.36, 2.2], [7.77, 4.78, 12.08], [6.81, 7.5, 0.64], [5.35, 9.88, 8.52], [4.34, 7.41, 11.82], [11.82, 1.05, 5.25], [6.43, 13.82, 10.52], [9.27, 9.34, 1.93], [7.4, 6.58, 4.12], [4.31, 4.41, 4.69], [1.65, 9.61, 4.77]], "Se": [[0.85, 1.86, 4.33], [6.89, 4.22, 0.34], [10.61, 3.97, 1.34], [9.61, 1.46, 5.84], [13.26, 6.49, 5.95], [4.62, 12.86, 9.27], [12.28, 8.36, 3.12], [0.8, 10.14, 13.23], [9.23, 10.17, 8.68], [7.27, 9.92, 0.8], [6.92, 13.59, 1.37], [6.48, 7.66, 8.33], [6.39, 1.99, 6.85], [8.91, 6.93, 2.1], [11.13, 11.55, 11.31], [9.68, 7.27, 6.01], [5.04, 5.67, 2.74], [3.6, 9.42, 10.39], [10.43, 12.54, 0.46], [3.1, 2.09, 7.31], [12.15, 0.67, 9.2], [2.86, 6.1, 5.71], [7.87, 4.2, 4.14], [2.06, 5.57, 12.41], [11.84, 13.1, 3.77], [6.65, 12.34, 6.14], [8.41, 0.21, 9.28], [7.23, 11.98, 11.87], [11.95, 3.65, 7.71], [2.25, 3.21, 1.04], [8.98, 1.61, 12.56], [3.18, 1.96, 11.2], [4.88, 4.87, 9.39], [13.45, 6.01, 1.01], [3.83, 0.61, 2.93]]}}, "density": {"method": "The volume that VASP's r²SCAN+rVV10 gave after the learned potential's quench.", "known_error": "It was about 4% under the measured density in 32 chalcogenide glasses and films.", "g_per_cm3": 4.64}, "thermal_conductivity": {"method": "Calculated by the harmonic theory of Allen and Feldman, in r²SCAN+rVV10 without spin, by our plane-wave PAW DFT code. That relaxed the cell's atoms again at its volume, to 0.003 eV/Å, and found its force constants by perturbation theory, at 300 eV and Γ. They were interpolated to 4×4×4 wavevectors. The long-ranged forces of the Born charges are left out in this cell, where the filled and empty levels at that k-point, which may be a defect's, lie within 0.5 eV, and the levels there are smeared by 0.05 eV. A mode's diffusivity sums its couplings to the others by the heat flux, and we gave that sum's delta function a Gaussian's standard deviation of 0.44 meV, which is four spacings of the lower half of the modes. The modes have Bose–Einstein statistics, and the structure is frozen at every temperature. Anharmonicity, the long free paths of sound waves, any electrons' heat and a film's interfaces are left out.", "known_error": "It usually reads low, and it failed its check on changes. For about 35 chalcogenide glasses and films at room temperature, it gave a median of about 0.75 of the measured value, and 0.6 to 1.15 for eight in ten. Most bulk selenides read about 0.7, as did Ge₂Sb₂Te₅, the best-measured film, while one laboratory's films and two Te-rich glasses mostly read high. It followed the changes among bulk Ge–Ga–Se glasses, but among like tellurides it did worse than assuming none. Other temperatures are unchecked, and many such glasses soften or crystallise below 600 K.", "at_300_k_w_per_m_k": 0.187, "along_x_y_and_z_at_300_k_w_per_m_k": [0.204, 0.138, 0.218], "by_temperature_w_per_m_k": {"100 K": 0.167, "150 K": 0.178, "200 K": 0.183, "250 K": 0.185, "300 K": 0.187, "400 K": 0.188, "500 K": 0.189, "600 K": 0.189}}, "run_times": ["r²SCAN+rVV10 relaxation, perturbation theory and Allen–Feldman sums in our DFT code (100 atoms): 901 s on 16 vCPUs (AMD EPYC)."]}